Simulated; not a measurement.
{"formula": "Th6TcIn2", "space_group": "P-62m", "property": "optical response and colour of a metal", "method": {"name": "r²SCAN", "program": "dft", "known_error": "In our tests on 21 metals, its reflectance near 633 nm missed the measured one by 4 percentage points in the median, but by 19 to 28 in copper, TiN and AuAl₂, and in an earlier test by 38 in VN."}, "notes": ["The spectrum is that of independent particles, without local fields or spin–orbit coupling. The free electrons' damping isn't calculated, but taken as 0.1 eV. The transitions between bands are smeared by 0.1 eV, and their lifetimes, which would smooth peaks and dips, are left out.", "A reflectance is a flat surface's at normal incidence, and the colour is that of its mirror reflection in daylight. They and ε are means over polarisations. The film is free-standing and has that mean ε, and the sunlight is AM1.5G. The sphere is far smaller than the wavelength, and a value for a range is a mean over photon energy.", "The lowest plasmon is taken as the first energy at which ε₁ rises through zero with an ε₂ under 2, or under 5 if that zero is sharp. The strongest peak of energy loss can lie far higher. Over 8 eV ε₁ often grazes zero, so the plasmon can be many eV wide, and another zero could have counted. Its energy hasn't been tested against measurement."], "values": {"unscreened_plasma_energy_of_free_electrons_eV": 3.36, "least_unscreened_plasma_energy_over_polarisations_eV": 2.56, "polarisation_of_plasmon_and_onset": "along c", "lowest_plasmon_eV": 13.21, "interband_onset_eV": null, "reflectance_percent": {"450 nm": 63, "550 nm": 67, "633 nm": 69, "650 nm": 70}, "permittivity_at_633_nm": {"ε1": -14, "ε2": 27}, "interband_ε2": {"0.5 eV": 153, "0.75 eV": 86, "1 eV": 58, "1.25 eV": 47, "1.5 eV": 40, "2 eV": 26, "3 eV": 14, "5 eV": 6.6}, "plasmonic_quality_−ε1/ε2_at_633_nm": 0.53, "colour_CIELAB": {"L*": 85, "a*": 1, "b*": 3, "C*": 3}, "sunlight_absorbed_by_an_opaque_piece_percent": 30, "daylight_through_a_10_nm_film_percent": 17, "width_of_hyperbolic_range_eV": 0.0, "absorption_of_a_small_sphere_in_water_um2_per_um3": {"400 to 700 nm": 12, "700 to 1350 nm": 3.1}, "mean_interband_ε2_from_800_to_2500_nm": 69}, "structure": {"cell": {"a": 8.891, "c": 3.819}, "sites": [["Th", "3f", 0.3942, 0, 0], ["Th", "3g", 0.7567, 0, 0.5], ["Tc", "1a", 0, 0, 0], ["In", "2d", "1/3", "2/3", 0.5]], "relaxed_in": "r²SCAN", "starting_structure": "a calculated one from the Open Quantum Materials Database"}, "ground_state": {"method": "r²SCAN", "program": "dft", "energy_above_hull_meV_per_atom": 0, "magnetic_order": "none"}, "notes_on_the_results": {"notes": ["The free electrons' plasma energy is 3.36 eV (2.6 across c and 4.6 along c). The plasmon is given for light polarised along c, where the crystal conducts best. With the transitions between bands, the lowest plasmon lies at 13.21 eV, where that polarisation's ε₁ rises through zero and ε₂, with the free electrons' part, is 0.46.", "For light polarised along c, the ε₂ of the transitions between bands is already over 1 at 0.3 eV, the lowest energy that is looked at, so no onset is given. A clear window, in which it stays under 1 just above the plasmon, is looked for only where the plasmon lies under 5 eV.", "At 633 nm, depending on the polarisation, it reflects 67% across c and 72% along c, a contrast of 4 points by the unrounded values.", "The absorption of a small sphere of it in water has no strong, clear peak between 0.5 and 5 eV, but rises to 81 μm² per μm³ by 5 eV. The sphere's plasmon needs ε₁ near −3.5 and a small ε₂.", "From 0.3 eV, the lowest energy that is looked at, to 0.42 eV, ε₁ is negative for one polarisation and positive for another. But to count as hyperbolic it has to be larger in size than ε₂ in both, and no such range is 0.05 eV wide. Within that stretch it comes nearest at 0.30 eV, where ε is 32 + 227i across c and −116 + 358i along c."]}, "run_times": {"this_property": ["r²SCAN single point with independent-particle optics (9 atoms, 275 k-points, 207 bands, k·p interpolation between the k-points): 3.9 min on 4 vCPUs (Intel Xeon)."]}}